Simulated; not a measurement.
{"formula": "Y2OSe2", "space_group": "Pnma", "property": "band gap under pressure", "method": {"name": "r²SCAN, from cells of slightly less and more volume with the shape and atoms relaxed, at 0 K", "program": "dft", "known_error": "In our tests of r²SCAN on nine mostly stiff crystals without moments, the gap's dE/d ln V was on average 1.0 eV from the measured one and its dE/dP 7 meV per GPa, though a soft crystal's error per GPa can be many times that."}, "notes": ["The remaining notes are on the crystal's structure and ground state.", "The gap in r²SCAN is typically 20 to 30% too narrow, by our tests."], "structure": {"cell": {"a": 16.098, "b": 3.911, "c": 6.992}, "sites": [["Y", "4c", 0.0381, 0.25, 0.1963], ["Y", "4c", 0.1593, 0.25, 0.759], ["O", "4c", 0.0301, 0.25, 0.8729], ["Se", "4c", 0.318, 0.25, 0.5512], ["Se", "4c", 0.402, 0.25, 0.0108]], "relaxed_in": "r²SCAN", "starting_structure": "a guess, made by putting other elements into another crystal's structure, and relaxing or resizing it with learned potentials"}, "values": {"gap_slope_with_pressure_meV_per_GPa": -40.7, "gap_slope_with_log_volume_eV": 2.97, "least_direct_gap_slope_with_log_volume_eV": 2.97, "hydrostatic_bulk_modulus_GPa": 72.9}, "ground_state": {"method": "r²SCAN", "program": "dft", "energy_above_hull_meV_per_atom": 13, "band_gap_eV": 2.19, "magnetic_order": "none"}, "notes_on_the_results": {"notes": ["With 2% less and more volume (steps of 0.02 in ln V), and the shape and atoms relaxed, the pressure changes by +1.53 and −1.38 GPa, which is a bulk modulus of 72.9 GPa. Each 1% of volume changes a by 0.45%, b by 0.30% and c by 0.26%.", "The r²SCAN gap changes by −60 meV when squeezed and by +59 meV when stretched, so dE/d ln V is 2.97 eV and dE/dP is −40.7 meV per GPa.", "The gap stays direct, so the least direct gap has nearly the same slope.", "The remaining notes are on the crystal's structure and ground state.", "An estimate puts this formula's other structure higher. It rests on a stored DFT result in the DFT code's r²SCAN+rVV10, shifted by a fit to the scale of the DFT code's r²SCAN. Only the shift depends on a structure that a learned potential relaxed."]}, "run_times": {"this_property": ["r²SCAN relaxation in a fixed cell, 6 runs (20 atoms, 100 k-points): from 16 s (3 steps) to 35 s (5 steps) on 16 vCPUs (AMD EPYC), summing to 2.6 min.", "r²SCAN single point with band energies, 3 runs (20 atoms, 24 k-points, bands at 34 k-points): 9 to 13 s each on 16 vCPUs (AMD EPYC), summing to 33 s.", "Together these used 51 vCPU-minutes."]}}